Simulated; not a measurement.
{"formula": "W2Mo9", "space_group": "C2/m", "property": "optical response and colour of a metal", "method": {"name": "r²SCAN", "program": "dft", "known_error": "In our tests on 21 metals, its reflectance near 633 nm missed the measured one by 4 percentage points in the median, but by 19 to 28 in copper, TiN and AuAl₂, and in an earlier test by 38 in VN."}, "notes": ["The spectrum is that of independent particles, without local fields or spin–orbit coupling. The free electrons' damping isn't calculated, but taken as 0.1 eV. The transitions between bands are smeared by 0.1 eV, and their lifetimes, which would smooth peaks and dips, are left out.", "A reflectance is a flat surface's at normal incidence, and the colour is that of its mirror reflection in daylight. They and ε are means over polarisations. The film is free-standing and has that mean ε, and the sunlight is AM1.5G. The sphere is far smaller than the wavelength, and a value for a range is a mean over photon energy.", "The lowest plasmon is taken as the first energy at which ε₁ rises through zero with an ε₂ under 2, or under 5 if that zero is sharp. The strongest peak of energy loss can lie far higher. Over 8 eV ε₁ often grazes zero, so the plasmon can be many eV wide, and another zero could have counted. Its energy hasn't been tested against measurement."], "values": {"unscreened_plasma_energy_of_free_electrons_eV": 7.85, "least_unscreened_plasma_energy_over_polarisations_eV": 7.7, "polarisation_of_plasmon_and_onset": "none, as they are those of the mean ε", "lowest_plasmon_eV": 11.02, "interband_onset_eV": null, "reflectance_percent": {"450 nm": 60, "550 nm": 58, "633 nm": 59, "650 nm": 58}, "permittivity_at_633_nm": {"ε1": 4.1, "ε2": 31}, "interband_ε2": {"0.5 eV": 19, "0.75 eV": 20, "1 eV": 21, "1.25 eV": 18, "1.5 eV": 21, "2 eV": 30, "3 eV": 25, "5 eV": 24}, "colour_CIELAB": {"L*": 81, "a*": 1, "b*": -1, "C*": 2}, "sunlight_absorbed_by_an_opaque_piece_percent": 34, "daylight_through_a_10_nm_film_percent": 14, "width_of_hyperbolic_range_eV": 0.0, "absorption_of_a_small_sphere_in_water_um2_per_um3": {"400 to 700 nm": 9.0, "700 to 1350 nm": 4.8}, "mean_interband_ε2_from_800_to_2500_nm": 20}, "structure": {"cell": {"a": 9.974, "b": 3.155, "c": 11.366, "beta": 105.26}, "sites": [["W", "4i", 0.091, 0, 0.6365], ["Mo", "2a", 0, 0, 0], ["Mo", "4i", 0.1816, 0, 0.2725], ["Mo", "4i", 0.273, 0, 0.9093], ["Mo", "4i", 0.3637, 0, 0.5457], ["Mo", "4i", 0.4543, 0, 0.1816]], "relaxed_in": "r²SCAN", "starting_structure": "a guess, made by putting other elements into another crystal's structure, and relaxing or resizing it with learned potentials"}, "ground_state": {"method": "r²SCAN", "program": "dft", "energy_above_hull_meV_per_atom": 2, "magnetic_order": "none"}, "notes_on_the_results": {"notes": ["The free electrons' plasma energy is 7.85 eV (7.9 nearly perpendicular to the bc plane, 7.9 along b and 7.7 at 6° from c). The mean ε₁ first rises through zero at 1.50 eV, but with an ε₂ of 23 that is too damped to count as a plasmon. The lowest zero that is sharp, or has little loss, is the plasmon at 11.02 eV.", "Up to 8 eV, the mean ε₂ of the transitions between bands has local peaks of 30 at 2.0 eV and 28 at 4.7 eV. It is already over 1 at 0.3 eV, the lowest energy that is looked at, so no onset is given. A clear window, in which it stays under 1 just above the plasmon, is looked for only where the plasmon lies under 5 eV.", "Between 0.5 and 5 eV, a small sphere of it in water absorbs with its most prominent peak at 1.45 eV, where its cross-section for each volume is 7.1 μm² per μm³ and ε is −2.9 + 22i for the polarisation that absorbs most. By 5 eV that cross-section has risen further, to 19. The sphere's plasmon needs ε₁ near −3.5 and a small ε₂.", "From 4.35 eV to 4.45 eV, ε₁ is negative for one polarisation and positive for another. But to count as hyperbolic it has to be larger in size than ε₂ in both, and no such range is 0.05 eV wide. Within that stretch it comes nearest at 4.39 eV, where ε is −0.31 + 25i nearly perpendicular to the ab plane and 0.26 + 25i at 3° from a."]}, "run_times": {"this_property": ["r²SCAN single point with independent-particle optics (11 atoms, 432 k-points, 188 bands, k·p interpolation between the k-points): 2.2 min on 16 vCPUs (AMD EPYC)."]}}